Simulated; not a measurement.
{"formula": "TiIrCuGa", "space_group": "F-43m", "property": "relaxed structure and formation energy", "method": {"name": "r²SCAN", "program": "dft", "known_error": "On alloys and other crystals with few anions or none in our tests, it missed measured formation enthalpies by 0.05 eV per atom and volumes by 1.5% on average. Its competing phases and elements may have used any of our builds. Put on one zero, their energies agreed within 0.13 meV per atom in nine of ten, but about one magnetic run in fifty ended in another state."}, "notes": ["A learned potential took the relaxation's first steps, and DFT finished it. No distortion of lower symmetry was looked for, except any that an order of spins or orbitals brings, so the crystal may be unstable against one.", "The values with spin–orbit coupling rest on a further run, with no atom moved. All the others leave it out.", "The hull is built from a list of measured and predicted phases of these elements, in the same method. Most of those were relaxed by a learned potential and then loosely by DFT, which in a few left the potential's cell as it was.", "In our tests the cohesive energies of 22 transition metals missed by 0.4 eV per atom on average, and a compound carries its elements' errors in proportion.", "The states at the Fermi level are averaged over about 0.1 eV.", "The formation energy is relative to ω-Ti (lower in r²SCAN than its usual form), fcc Ir, fcc Cu and α-Ga.", "Our list of phases has no other structure of this formula, so none was compared."], "values": {"formation_energy_eV_per_atom": -0.559, "energy_above_hull_meV_per_atom": 89, "cohesive_energy_eV_per_atom": 5.19, "band_gap_eV": 0.0, "states_at_fermi_level_per_eV_per_atom": 0.81, "unenhanced_sommerfeld_coefficient_mJ_per_K2_per_mol_of_atoms": 1.91, "density_g_per_cm3": 11.1, "volume_Å3_per_atom": 13.96, "magnetic_order": "none", "formation_energy_with_spin_orbit_eV_per_atom": -0.552, "band_gap_with_spin_orbit_eV": 0.0, "states_at_fermi_level_with_spin_orbit_per_eV_per_atom": 0.82, "dimensions_of_bonding": 3, "is_polar": false, "nearest_neighbours_Å": {"Ir–Ga": 2.63, "Ti–Cu": 2.63, "Ti–Ir": 2.63}, "neighbours": {"Ti": "4 Ir at 2.63 Å, 4 Cu at 2.63 Å and 6 Ga at 3.03 Å", "Ir": "4 Ti at 2.63 Å, 4 Ga at 2.63 Å and 6 Cu at 3.03 Å", "Cu": "4 Ti at 2.63 Å, 4 Ga at 2.63 Å and 6 Ir at 3.03 Å", "Ga": "4 Ir at 2.63 Å, 4 Cu at 2.63 Å and 6 Ti at 3.03 Å"}, "lowest_mixture_of_other_formulas": [{"formula": "TiIrGa", "space_group": "P-62m", "share_of_atoms": 0.75, "formation_energy_eV_per_atom": -0.865, "structure_is_from": "Alexandria"}, {"formula": "Cu", "share_of_atoms": 0.25}], "energy_above_that_mixture_meV_per_atom": 89}, "structure": {"cell": {"a": 6.067}, "sites": [["Ti", "4a", 0, 0, 0], ["Ir", "4c", 0.25, 0.25, 0.25], ["Cu", "4d", 0.75, 0.75, 0.75], ["Ga", "4b", 0.5, 0.5, 0.5]], "relaxed_in": "r²SCAN", "before_relaxation": {"source": "a calculated one from the Open Quantum Materials Database", "space_group": "F-43m", "cell": {"a": 6.103}, "sites": [["Ti", "4a", 0, 0, 0], ["Ir", "4c", 0.25, 0.25, 0.25], ["Cu", "4d", 0.75, 0.75, 0.75], ["Ga", "4b", 0.5, 0.5, 0.5]]}}, "notes_on_the_results": {"notes": ["No lower state came from starting with parallel or opposed spins."]}, "run_times": {"relaxation_and_ground_state": ["The learned potential PET-MAD, first guess at the structure, which DFT may not use (4 atoms): 11 s on 4 vCPUs (Intel Xeon).", "r²SCAN single point, 11 runs: from 7 s (4 atoms, 8×8×8 k-mesh, light settings) to 34 s (8 atoms, 256 k-points, spin-polarised, light settings) on 4 vCPUs (Intel Xeon), summing to 3.2 min.", "r²SCAN relaxation, 2 runs (4 atoms, 4 steps): 8 s (9×9×9 k-mesh) and 27 s (16×16×16 k-mesh) on 4 vCPUs (Intel Xeon).", "r²SCAN single point with band energies (4 atoms, 9×9×9 k-mesh, bands at 132 k-points): 12 s on 4 vCPUs (Intel Xeon).", "r²SCAN single point with density of states (4 atoms, 14×14×14 k-mesh): 17 s on 4 vCPUs (Intel Xeon).", "r²SCAN+SOC single point with density of states (4 atoms, 14×14×14 k-mesh): 21 s on 16 vCPUs (Intel Xeon).", "Together these used 24 vCPU-minutes."]}}